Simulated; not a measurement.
{"formula": "BaCoO3", "space_group": "P6_3/mmc", "property": "dielectric response", "method": {"name": "PBEsol+U (U = 3.32 eV on Co) perturbation theory, at 0 K, in its magnetic order", "program": "dft", "known_error": "In our tests of PBEsol on magnetic insulators, nearly all with a U, the electronic permittivity was typically 17% above the measured one (17 crystals, whose mean errors ran from 5 to 40%), and the static one typically 15% off, mostly too high, and at worst by about 43% (19, many measured at room temperature)."}, "notes": ["The indices and the reflectance, at normal incidence, hold well below the gap and above the vibrations, and the polarisability is by Clausius and Mossotti's relation. A single permittivity is a mean over directions, and the single index and the reflectance follow from the mean electronic permittivity. The principal indices are listed lowest first, and the birefringence is their spread.", "Tensors have x along a and y in the plane of a and b.", "The listed frequencies are harmonic, at Γ and transverse, with each degenerate set given once. Stability away from Γ wasn't calculated.", "The remaining notes are on the crystal's structure and ground state.", "In our tests on oxides, the gap in r²SCAN with a U missed measured ones by 0.5 eV on average, and was about as often too wide as too narrow.", "r²SCAN+U can choose the wrong magnetic order, or give one to a crystal that really has none."], "caution": "Some of these results are doubtful; see the notes after them.", "structure": {"cell": {"a": 5.668, "c": 4.76}, "sites": [["Ba", "2c", "1/3", "2/3", 0.25], ["Co", "2a", 0, 0, 0], ["O", "6h", 0.8523, 0.7046, 0.25]], "relaxed_in": "r²SCAN+U (U = 2.3 eV on Co)", "starting_structure": "a calculated one from the Materials Project"}, "values": {"static_permittivity": null, "electronic_permittivity": 7.03, "ionic_permittivity": null, "refractive_index": 2.65, "principal_refractive_indices": [2.275, 2.37, 3.211], "birefringence": 0.936, "reflectance_below_the_gap": 0.205, "electronic_polarisability_Å3_per_formula_unit": 10.2, "static_permittivity_tensor": null, "electronic_permittivity_tensor": [[5.18, 0, 0], [0, 5.62, 0], [0, 0, 10.3]], "born_charges_e": [{"site": "Ba", "mean": 3.12, "tensor": [[3.35, 0, 0], [0, 3.32, 0], [0, 0, 2.7]]}, {"site": "Co", "mean": 2.68, "tensor": [[1.33, 0, 0], [0, 1.47, 0.33], [0, -0.58, 5.24]]}, {"site": "O1", "mean": -2.1, "tensor": [[-1.1, 0, 0], [0, -2.13, 0], [0, 0, -3.06]]}, {"site": "O2", "mean": -1.85, "tensor": [[-1.79, -0.36, 0], [-0.42, -1.33, 0], [0, 0, -2.44]]}], "infrared_active_frequencies_cm-1": [30, 133, 138, 261, 313, 401, 403, 414, 457, 466, 591, 622, 635], "permittivity_that_each_adds": null, "other_optical_frequencies_cm-1": [69, 109, 116, 136, 141, 170, 293, 322, 350, 452, 453, 519, 524, 649], "highest_polar_longitudinal_frequency_cm-1": 670}, "ground_state": {"method": "r²SCAN+U", "program": "dft", "energy_above_hull_meV_per_atom": 0, "magnetic_order": "ferromagnetic", "kind_of_order_is_decided_in_this_method": false}, "notes_on_the_results": {"notes": ["Perturbation theory here doesn't take r²SCAN+U with spin, so the crystal was relaxed again in PBEsol+U, with a U of 3.32 eV on Co. These results are for that crystal, and the structure that is given is the one from which it began. The new cell is 3.1% smaller, with the space group Cmcm, and its gap on the k-mesh is 0.58 eV. Any axes, sites and symmetries in these results are that group's.", "The static permittivity is too unsure to count as a result. It rests on a polar vibration so soft, at 30 cm⁻¹, that a small error in the forces would change it by more than a fifth. As calculated, the static permittivity would be 14.4 along a, 14.7 along b and 128 along c, with a mean of 52.4. The polar vibrations' mean frequency, weighted by what each adds and taken over inverse squares, is only roughly 33 cm⁻¹.", "The lowest optical vibration's kinetic energy is 44% Ba, 30% Co and 26% O, and the highest one's 100% O.", "With so narrow a gap the electronic permittivity can be far off.", "The remaining notes are on the crystal's structure and ground state.", "The magnetic order is undecided, since the lowest states are too close to rank with confidence.", "The gap depends on the order: in r²SCAN+U and on the same k-points, another state, with opposed spins and no net moment, has a gap that is 0.05 eV wider."]}, "run_times": {"this_property": ["PBEsol+U single point, 6 runs (10 atoms, spin-polarised): from 4 s (48 k-points, light settings) to 34 s (72 k-points) on 4 vCPUs (AMD EPYC), summing to 87 s.", "PBEsol+U search for the lowest filling of the orbitals, 2 runs (10 atoms, 3×3×3 k-mesh, spin-polarised, light settings): 3 s to 2.0 min each on 4 vCPUs (AMD EPYC).", "PBEsol+U relaxation (10 atoms, 126 k-points, spin-polarised, 12 steps): 1.7 min on 4 vCPUs (AMD EPYC).", "PBEsol+U relaxation (10 atoms, 288 k-points, spin-polarised, 2 steps): 15 s on 16 vCPUs (Intel Xeon).", "PBEsol+U single point with band energies (10 atoms, 288 k-points, bands at 173 k-points, spin-polarised): 11 s on 16 vCPUs (AMD EPYC).", "PBEsol+U single point with band energies (10 atoms, 288 k-points, bands at 33 k-points, spin-polarised): 17 s on 4 vCPUs (AMD EPYC).", "PBEsol+U DFPT Γ-point phonons, permittivity and Born charges with their ground state (10 atoms, 288 k-points, 1,152-point k-mesh for the field's response in a reduced basis, spin-polarised): 8.5 min on 16 vCPUs (AMD EPYC).", "Together these used 2.8 vCPU-hours."]}}